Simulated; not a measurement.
{"formula": "AgAu2Al2", "space_group": "P4/mbm", "property": "electric field gradients and quadrupole couplings", "method": {"name": "r²SCAN", "program": "dft", "known_error": "These runs use's own PAW data, which differ from the ground state's."}, "notes": ["The gradients are for atoms at rest. Vzz is the tensor's principal value of largest size. A coupling is the size of eQVzz/h, for the isotope's tabulated quadrupole moment Q (Stone, IAEA, INDC(NDS)-0833, 2021).", "Spin–orbit coupling is left out, which can move the gradients at and beside Au. In our tests it moved some heavy elements' by next to nothing, and Bi's in Bi₂Se₃ by over half."], "caution": "Some of these results are doubtful; see the notes after them.", "structure": {"cell": {"a": 7.438, "c": 3.065}, "sites": [["Ag", "2a", 0, 0, 0], ["Au", "4g", 0.1407, 0.6407, 0], ["Al", "4h", 0.3413, 0.8413, 0.5]], "relaxed_in": "r²SCAN", "starting_structure": "a calculated one from the Alexandria database"}, "values": {"sites": {"Ag": {"Vzz_1e21_V_per_m2": 9.12, "asymmetry": 0.0}, "Au": {"Vzz_1e21_V_per_m2": 5.21, "asymmetry": 0.31, "Vzz_axis": "along c", "isotope": "197Au", "quadrupole_coupling_size_MHz": 68.8, "highest_NQR_line_MHz": 35.0}, "Al": {"Vzz_1e21_V_per_m2": 2.01, "asymmetry": 0.64, "isotope": "27Al", "quadrupole_coupling_size_MHz": 7.11, "highest_NQR_line_MHz": 2.0}}}, "ground_state": {"method": "r²SCAN", "program": "dft", "energy_above_hull_meV_per_atom": 112, "magnetic_order": "none"}, "notes_on_the_results": {"notes": ["At Au, a coarser mesh of k-points changes the gradient by 7%.", "By Löwdin's projections in the DFT code, Au's d orbitals hold 9.59 electrons, and dxy + dx²−y² − (dxz + dyz)/2 − dz² is −0.01, with z along the axis of Vzz. These counts move charge from anions to cations, so they compare only between sites with like neighbours, and to about 0.03 electron. A positive imbalance makes Vzz more positive, but uneven p orbitals, which aren't counted, often outweigh it.", "The gradient at Au is less sure than the known error says. Those of linear gold(I) were 11 to 38% too small, and those of square-planar gold(III) up to 1.9 mm/s off, most of all where the measured one is near zero.", "At Ag and Al, a coarser mesh of k-points may change the gradient by up to a quarter, or by 0.04 × 10²¹ V/m² where it is small."]}, "run_times": {"this_property": ["r²SCAN single point with electric field gradients (10 atoms, 2,304 k-points): 56 s on 4 vCPUs (Intel Xeon).", "r²SCAN single point with electric field gradients on a coarser k-mesh as a check (10 atoms, 1,078 k-points): 72 s on 4 vCPUs (Intel Xeon).", "r²SCAN single point (10 atoms, 500 k-points): 34 s on 4 vCPUs (Intel Xeon).", "Together these used 11 vCPU-minutes."]}}